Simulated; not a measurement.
{"formula": "UCr6P4", "space_group": "Pmmn", "property": "electric field gradients and quadrupole couplings", "method": {"name": "r²SCAN", "program": "dft", "known_error": "In our tests on 74 crystals, none a known magnet or with a U, 83 quadrupole couplings lay typically 10% from the measured ones, but small ones can be far off, and in four salts with nearly degenerate d orbitals Fe's Mössbauer splittings were mostly 1.6 to 3 times too large."}, "notes": ["The gradients are for atoms at rest. Vzz is the tensor's principal value of largest size. A coupling is the size of eQVzz/h, for the isotope's tabulated quadrupole moment Q (Stone, IAEA, INDC(NDS)-0833, 2021). A site's number counts its element's sites in the structure's order.", "Spin–orbit coupling is left out, which can move the gradients at and beside U. In our tests it moved some heavy elements' by next to nothing, and Bi's in Bi₂Se₃ by over half.", "The gradients are those of the magnetic state, whose order, uneven filling of the orbitals or slight distortion can give a site a gradient or an asymmetry that the structure's symmetry forbids. Where it makes a site's atoms differ, the largest is given. An NQR line leaves out the hyperfine field of that order, which would split it.", "The remaining notes are on the crystal's structure and ground state.", "r²SCAN puts the magnetic metals Cr, Fe and Co too low in energy beside many of their compounds, so one that has been made can seem unstable, most of all where that element is among its competing phases.", "A partly filled 5f shell has several states in r²SCAN, and a calculation can end in one that is up to 0.1 eV per atom above the lowest, with another gap and another ranking of the magnetic orders. In our tests, r²SCAN's volumes for metals with moments on uranium ran from 4% too small to 7% too large.", "DFT can miss strong correlation in the 5f bands of uranium, so the real states at the Fermi level may be quite different.", "r²SCAN can give a metal moments that are too large, or that the real one lacks, and can choose the wrong order.", "r²SCAN's large moments on Cr made several metals' volumes over 5% too large in our tests."], "caution": "Some of these results are doubtful; see the notes after them.", "values": {"sites": {"U": {"Vzz_1e21_V_per_m2": null}, "Cr1": {"Vzz_1e21_V_per_m2": -1.14, "asymmetry": 0.74, "Vzz_axis": "along c (towards a neighbouring P)", "isotope": "53Cr", "quadrupole_coupling_size_MHz": 4.14, "highest_NQR_line_MHz": 2.25}, "Cr2": {"Vzz_1e21_V_per_m2": 1.05, "asymmetry": 0.99, "isotope": "53Cr", "quadrupole_coupling_size_MHz": 3.8, "highest_NQR_line_MHz": 2.19}, "Cr3": {"Vzz_1e21_V_per_m2": -0.89, "asymmetry": 0.99, "isotope": "53Cr", "quadrupole_coupling_size_MHz": 3.21, "highest_NQR_line_MHz": 1.85}, "Cr4": {"Vzz_1e21_V_per_m2": -2.04, "asymmetry": 0.43, "Vzz_axis": "at 60° to its shortest bond (to P)", "isotope": "53Cr", "quadrupole_coupling_size_MHz": 7.41, "highest_NQR_line_MHz": 3.82}, "P1": {"Vzz_1e21_V_per_m2": -2.18, "asymmetry": 0.91}, "P2": {"Vzz_1e21_V_per_m2": -1.88, "asymmetry": 0.08}, "P3": {"Vzz_1e21_V_per_m2": 0.72, "asymmetry": 0.13}}}, "structure": {"origin_choice": 2, "cell": {"a": 3.576, "b": 7.15, "c": 12.116}, "sites": [["U", "2a", 0.25, 0.25, 0.1795], ["Cr", "2b", 0.25, 0.75, 0.2155], ["Cr", "2b", 0.25, 0.75, 0.6111], ["Cr", "4e", 0.25, 0.0588, 0.9259], ["Cr", "4e", 0.25, 0.5477, 0.4117], ["P", "2a", 0.25, 0.25, 0.5167], ["P", "2b", 0.25, 0.75, 0.0062], ["P", "4e", 0.25, 0.0217, 0.7263]], "relaxed_in": "r²SCAN", "starting_structure": "a calculated one from the Materials Project"}, "ground_state": {"method": "r²SCAN", "program": "dft", "energy_above_hull_meV_per_atom": 23, "magnetic_order": "antiferromagnetic"}, "notes_on_the_results": {"notes": ["In 10²¹ V/m², Vzz comes out as −9.35 (asymmetry 0.17) at U. That isn't given as a value, since the f shell may be partly filled, and this calculation can't be relied on for which of its orbitals are filled.", "By Löwdin's projections, Cr1's d orbitals hold 5.05 electrons, and dxy + dx²−y² − (dxz + dyz)/2 − dz² is −0.03, with z along the axis of Vzz; Cr2's d orbitals hold 5.09 electrons, and dxy + dx²−y² − (dxz + dyz)/2 − dz² is +0.06, with z along the axis of Vzz; Cr4's d orbitals hold 5.23 electrons, and dxy + dx²−y² − (dxz + dyz)/2 − dz² is −0.12, with z along the axis of Vzz. These counts move charge from anions to cations, so they compare only between sites with like neighbours, and to about 0.03 electron. A positive imbalance makes Vzz more positive, but uneven p orbitals, which aren't counted, often outweigh it.", "At P1, P2 and P3, a coarser mesh of k-points may change the gradient by up to a quarter, or by 0.04 × 10²¹ V/m² where it is small.", "Where the asymmetry is near 1, Vzz's sign and axis say little.", "The remaining notes are on the crystal's structure and ground state.", "The ground state's moments on uranium are the spins alone, without the orbital moments that spin–orbit coupling brings. The real moments on uranium, and their order, may be quite different, and in many such metals they vanish."]}, "run_times": {"this_property": ["r²SCAN single point with electric field gradients, 2 runs (44 atoms, spin-polarised): 2.8 min (90 k-points) and 2.8 min (196 k-points) on 16 vCPUs (AMD EPYC).", "r²SCAN single point (44 atoms, 140 k-points, spin-polarised): 4.7 min on 16 vCPUs (AMD EPYC).", "Together these used 2.7 vCPU-hours."]}}